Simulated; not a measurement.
{"film": "Al3Sc", "face": "Al₃Sc(111)", "precursor": "Sc(N(CH3)2)3", "co_reactants": ["Al(CH3)3"], "about": "A calculated cycle of thermal atomic layer deposition (ALD), in growth on one face of the film itself, so it says nothing of nucleation on another material. Its values are calculated, and use a measurement only where they say so. The precursor and the process may never have been tried, and volatility wasn't calculated. * marks an adsorbed species, (g) a gas and (s) a solid. Formulas show which atoms are joined, and no multiple bonds.", "caveat": "In rev-vdW-DF2's tests of this slab with Cl, CO and an adatom, a finer k-mesh than the energies' moved an energy of adsorption by up to 0.03 eV (2.3%), a wider cell (where the site was the same) by 0.04 eV (2.8%), and more held layers by 0.11 eV (7.6%), where the percentages are of those energies' mean size.", "series": ["Thermal ALD on Al₃Sc(111) with Al(CH3)3, in which the metal's precursor changes", "Thermal ALD on Al₃Sc(111) from Sc(N(CH3)2)3, in which the co-reactant changes", "Thermal ALD from Sc(N(CH3)2)3 and Al(CH3)3, in which the film or its face changes"], "conditions": "Sc(N(CH3)2)3 at 10 Pa for 2 s, then Al(CH3)3 at 100 Pa for 10 s, each followed by 5 s in vacuum. Single Sc(N(CH3)2)3 units are in equilibrium with larger molecules, which are taken to land as such units with no barrier. Single Al(CH3)3 units are in equilibrium with larger molecules, which are taken to land as such units with no barrier.", "method": {"slab": "The slab was cut from the crystal at rev-vdW-DF2's lattice (a = 4.094 Å), and is 7.3 Å thick, with its lowest 50% of atoms held and Al and Sc outermost. In rev-vdW-DF2 it had the lowest surface energy of 9 endings of 5 low-index faces that aren't polar, each in its smallest cell, at chemical potentials midway between those of the film's equilibria with its two neighbouring solids.", "dft": "Plane-wave PAW DFT in our DFT code. Each adsorbed fragment and each step was calculated alone on a slab about 11 to 14 Å wide. Learned potentials proposed poses and paths, and rev-vdW-DF2 gave the structures and the adsorbates' harmonic vibrations. r²SCAN+rVV10, optB88-vdW and RPBE are single points on those. optB88-vdW is close kin to rev-vdW-DF2, so their agreement shows little. RPBE has no dispersion, and can leave a molecule unbound on those structures, which acts as a false barrier to its landing, so its kinetics means little for bulky precursors.", "network": "The steps were listed by rule: the loss of each ligand, the scissions of small fragments, chosen transfers of H and of ligands, and the ways to volatile products. A step outside that list may be faster. A metal complex or silane that any of our cycles doses is taken only in the pose in which it lands, even where a step makes it on the face. Some have a form that is lower by 0.2 to about 2 eV, so such a step can be far too slow. A larger ligand breaks down only by the one or two routes that a rough search with the learned potential PET-MAD found easiest, and takes H in one order. That choice matters: for one Ru precursor, adding other cycles' carbon fragments cut the growth 7 to 600 times, and the precursor's own deposition thousands of times. The co-reactant by itself runs on all this cycle's steps, which depend on the precursor's ligands, so its own deposit, and whether growth counts as self-limited, can differ greatly between cycles on one face.", "rates": "Harmonic transition-state theory, on the adsorbates' own modes less a saddle's lowest, with those under 50 cm⁻¹ raised to that, and ideal gases with their full entropy. There's no tunnelling, and equivalent paths count once. Diffusion and a molecule's landing in its adsorbed state are assumed to have no barrier. An atom joins or leaves a solid, with no barrier, as a bare adatom. On a flat face a lone one usually lies well above the solid, so the last ligand may leave more easily at a real step or island. A metal atom can also do so with one of the face's O, as at a kink, and in a further run with one halogen. Either can give etching, which may or may not be real. Where DFT's layers of a compound film's own elements, or of Al or Zn, gather into islands, atoms also pass straight between those and the solids, which can speed etching as well as growth, though a step's values are a lone adatom's. Other atoms first have to leave theirs.", "simulation": "Our own mean-field rate equations, with 15 sites a nm² and nothing fitted to measurements, ran from the clean face for up to 100 cycles. Residues can go on building up for thousands, so even a growth that isn't marked as still changing may later fall, or stop. By-products never return, one with a metal, Si or B but no C or H leaves no faster than its vapour pressure in that functional allows (where it isn't also a reactant, and the calculated solids and 100 Pa of O2 can make it up; RPBE's is often many powers of ten above the others', and can give false etching), and the face keeps its structure. In a cycle, residues stay on top and block the face, and a solid that their chemical potentials favour is only noted. The precursor was also run by itself, on the steps that all its cycles on this face share, and once more with its metal's carbides, nitrides, oxides and phosphides free to grow and one atomic layer of the film within reach. Any carbon of its own can also become graphite, with no barrier, in a third such run, and in no other. In those three its own O, and its N except on a nitride, are crowded as its other fragments are. No other solid has a surface of its own, so the model can miss the growth of an oxide that ends a real window. The cycles ended sooner only where they repeated exactly, or were very slow to integrate. Any others are marked as still changing if their deposit varied by over 5% plus 0.005 atoms a nm² in the last 30, unless they swing. A swing's mean can depend on the time steps. The metal and each calculated compound of the film's two elements can grow, with no barrier to nucleation or to mixing, though a bare metal atom reaches a compound only through its pure solid, and one atomic layer of the earlier film can react in each cycle, or in the whole of a reactant's run by itself. Many windows rest on that depth. Bare foreign adatoms that are under 1e-20 a site name no solid, unless the face also holds islands of them, or bare carbon chains.", "crowding": "A fragment's binding weakens as in DFT's layers of it, or of one with the same two or more atoms other than H, and steeply beyond the densest, which a small cell can make too sharp for a large ligand. Any other, and NH3, is raised by the layer's spreading pressure times its van der Waals footprint, and if it's volatile by at most its binding. Any attraction in DFT's layers is left out, unless single atoms gather into islands. A gas with a calculated vapour pressure counts as volatile above 1e-4 Pa, a sharp switch that can itself start or stop the growth. Only this cycle's own layers lend their curves, so another cycle on this face may crowd the same fragment differently. A molecule that may lie on top of the layer takes almost no room, so one that evaporates slowly can pile up past a layer. A metal complex's saddle is raised as its reactants are, and any other by the mean of its two sides. There are no hydrogen bonds between unlike species, so NH3 and H2O are hindered too much. In 5678 of our rev-vdW-DF2 calculations of a fragment or a saddle in a layer of another, made after this rule was chosen, the mean rise was 0.52 eV, and 0.80 eV by this rule, whose mean error was 0.50 eV (77% of the rises' mean size). 40% of those layers were of O, CO, Cl or F, and 75% on pure metals. A full layer can jam, since a step's products need their whole size in it, which can give a false lack of growth. Growth can be very sensitive to those sizes: making one residue 7% smaller cut one cycle's a hundredfold, and giving fragments that differ only in H their own sizes, in place of one, moved some onsets by over 200 K, in several functionals alike. The model also assumes that H crowds only H, that bare metal atoms crowd only each other, that a co-reactant's own O, N, halogen, Si, B, Al or Zn species crowd only each other (but for O beside a halide or oxide precursor), and that all the rest crowd each other. In DFT's layers those groups do crowd each other. The assumption stands in for a real layer's defects and for reactions on top of it, so the groups' amounts can add up to more than a real face holds. One further run has a single group. Where a layer was calculated in two cells, and its lone fragment binds more strongly in the wider one than in the narrower, that gain is left out, as is any smaller repulsion."}, "checks_against_measurements": ["This model missed our pass mark against published processes (70% of each outcome right, and temperatures within 50 K, better than guessing their median and 75% in order). So did an earlier version, whose cases guided its changes. It ran at its own doses, on flat faces, and is fitted to no case, but wasn't built blind to any. Growth counted, self-limited or not, at any temperature that the paper tried, unless one foreign solid stayed favoured. The figures are rev-vdW-DF2's. Its new cases are too few for a pass. Of 6 processes that grew the metal, it grew it in 3, but all of those are just old cases with one more dose. In 6 that grew an oxide or a nitride, it grew no metal, but nothing else either. For 7 precursors, its temperatures of decomposition were a mean 219 K from the published ones (42% of the absolute temperature; +162 K with its sign), or 120 K (23%; +40 K) if their carbon can become graphite, against 85 K for guessing their median. Many of the published ones are only upper bounds, and one is disputed. On the old cases, which are no test of the changes, it grew the metal in 19 of the 24 that did (RPBE in 4, and rev-vdW-DF2 in 2 if every adsorbate crowds every other), and wrongly in 3 of the 11 that didn't. It was off by 78 K (16%; +58 K) in 18 lowest reported temperatures of growth, against 47 K for guessing, and by 267 K (50%; +255 K) in 8 of decomposition, or 126 K (24%; +37 K) with graphite, against 86 K. Temperatures outside 50 to 650 °C count as those ends, and without graphite 9 of the 15 precursors didn't decompose below 650 °C. Most of the processes that grew the metal burn the ligands of Ru, Rh or Ir, and none confirms the model's growth from a chloride, or of a silicide or an aluminide.", "Against the tabulated enthalpies of 26 whole reactions of 12 precursors (halides, carbonyls and RuO₄), for each molecule of precursor, the mean absolute error was 1.57 eV (47% of the mean size) in rev-vdW-DF2, 1.59 (47%) in r²SCAN+rVV10, 1.94 (57%) in optB88-vdW and 1.76 (52%) in RPBE. Every one was too far uphill in every method, so the methods' spread doesn't show this error. VASP repeated three of them in all but RPBE, and was a further 0.05 to 0.36 eV uphill (2% to 13% of the error). In rev-vdW-DF2, 93 differences between them of over 0.3 eV (5.1 on average) were 15% off, and 95% had the right sign. So rev-vdW-DF2 missed our pass mark (0.5 eV and 15%). For 3 that burn two precursors' ligands, the mean absolute error was 5.53 eV (8.9% of the mean size) in rev-vdW-DF2, 4.46 (7.1%) in r²SCAN+rVV10, 5.67 (9.1%) in optB88-vdW and 4.88 (7.8%) in RPBE. So rev-vdW-DF2 missed our pass mark (the same).", "Against 15 barriers of small molecules on Ru, Rh, Ir and NiAl, derived from measurements (three are those of functionals that match molecular beams, one of them RPBE), the mean absolute error was 0.41 eV (46% of the mean size) in rev-vdW-DF2, 0.50 (55%) in r²SCAN+rVV10, 0.35 (39%) in optB88-vdW and 0.16 (18%) in RPBE. On average rev-vdW-DF2 put the 7 from the gas 0.56 eV (77%) too low, the 5 splittings on the surface 0.29 eV (31%) too low and the 3 recombinations 0.28 eV (22%) too high. In rev-vdW-DF2, 29 differences between them of over 0.2 eV (0.87 on average) were 58% off, and 86% had the right sign. So rev-vdW-DF2 missed our pass mark (0.2 eV and 25%, with differences under 50% off and 85% right in sign). RPBE met it. Trends between faces are barely tested. No measured case had a halogen, a precursor or a large ligand, or was on Mo or a silicide.", "Against 9 binding energies of H, O and small molecules on Ru, Rh and Ir, derived from measurements, the mean absolute error was 0.33 eV (29% of the mean size) in rev-vdW-DF2, 0.49 (43%) in r²SCAN+rVV10, 0.33 (29%) in optB88-vdW and 0.29 (25%) in RPBE. In rev-vdW-DF2, all of them were too strong. RPBE's error is mostly that of NH₃ and two alkanes, which it binds too weakly or not at all. In rev-vdW-DF2, 7 differences between them of over 0.2 eV (0.61 on average) were 25% off, and 100% had the right sign. So rev-vdW-DF2 missed our pass mark (0.2 eV and 25%, with differences under 50% off and 85% right in sign). Trends between faces are barely tested. No measured case had a halogen, a precursor or a large ligand, or was on Mo or a compound."], "this_network": {"fragments": 52, "steps": {"with a saddle": 85}, "layers": 15}, "how_steps_are_given": "Each functional's list is the reaction energy and the barrier (electronic, in eV), and log10 of the rate constant per second at 200, 300 and 400 °C. All are for the bare face, and count from reactants that lie apart, so crowding changes them. A rate is the constant times each reactant's coverage, and a landing's is for one site at its dose's pressure. The bonds and the prefactor are rev-vdW-DF2's, and the prefactor goes with the electronic barrier at 300 °C. The lists of fastest steps rank only scissions, chosen transfers and desorption, and not additions or most other reverse steps, which may be faster.", "cycle": {"simulation": "rev-vdW-DF2's at 400 °C", "outcome": "the cycles deposit an excess of the co-reactant's metal, with solid C favoured; the co-reactant by itself, from the clean face, goes on depositing its own metal", "route": "A closed route for one unit of film, which doesn't run at any useful rate. It's pieced together from the commonest steps in any of that simulation's cycles, with a preference for taking up a co-reactant and for ordinary by-products.", "net": {"reaction": "Sc(N(CH3)2)3(g) + 3 Al(CH3)3(g) → Al3Sc(s) + 3 CH3NCH2(g) + 9/2 C2H4(g) + 6 H2(g)", "electronic energy, and free energy at 200, 300 and 400 °C with each gas at 1 bar, in eV": {"rev-vdW-DF2": [7.19, 0.97, -0.08, -1.14], "r²SCAN+rVV10": [8.21, 1.99, 0.94, -0.12], "optB88-vdW": [7.61, 1.39, 0.34, -0.71], "RPBE": [6.88, 0.65, -0.4, -1.45]}, "agreement": "The functionals disagree on the sign at 300 °C, where they differ by up to 1.34 eV, or 305% of its mean size.", "by_other_methods": {"about": "Enthalpy at 298 K, partly from measurement. The gases and the solid's free atoms are in each method, in Gaussians, with rev-vdW-DF2's vibrations. The atoms condense by their elements' measured enthalpies of sublimation (CRC Handbook, 2000), and a compound forms from its elements in rev-vdW-DF2. It has no spin–orbit coupling, whose lowering of a heavy atom would put deposition further downhill. No rate or simulation uses it. Against the tabulated enthalpies of 12 reductions of gaseous halides and oxides by H₂, the mean absolute error was 0.46 eV (20% of the mean size) in ωB97M-V, 0.55 (23%) in ωB97M(2) and 0.35 (15%) in CCSD(T). So ωB97M-V missed our pass mark (0.5 eV and 15%). On the 26 reactions by which the slabs' methods were checked, the mean absolute error was 0.72 eV (21% of the mean size) in ωB97M-V, 0.85 (25%) in ωB97M(2) and 0.32 (9.4%) in CCSD(T). On the 3 that burn ligands, the mean absolute error was 1.68 eV (2.7% of the mean size) in ωB97M-V, 1.68 (2.7%) in ωB97M(2) and 0.32 (2.1%) in CCSD(T) (on the 1 that gave a value). No scored case had Rh or Ir.", "enthalpy_at_25_°C_eV": {"CCSD(T)": 6.51, "ωB97M-V": 6.9, "ωB97M(2)": 6.81}}}, "doses": [{"dose": "Sc(N(CH3)2)3", "sum": "Sc(N(CH3)2)3(g) + 9 Al(CH3)* → Al3Sc(s) + 6 Al(s) + 3 CH3NCH2(g) + 9/2 C2H4(g) + 6 H2(g)", "steps": [{"step": "Sc(N(CH3)2)3(g) → Sc(N(CH3)2)3*", "rev-vdW-DF2": [-2.76, 0.0, -2.1, 0.1, 1.5], "r²SCAN+rVV10": [-2.94, 0.0, -3.2, -0.9, 0.7], "optB88-vdW": [-2.93, 0.0, -3.0, -0.7, 0.9], "RPBE": [-0.75, 0.0, 3.2, 2.7, 1.9]}, {"step": "Sc(N(CH3)2)3* → Sc(CH3NCH2)(N(CH3)2)2* + H*", "rev-vdW-DF2": [-0.02, 0.75, 6.7, 7.8, 8.6], "r²SCAN+rVV10": [-0.12, 0.79, 6.2, 7.4, 8.3], "optB88-vdW": [0.06, 0.81, 6.0, 7.3, 8.1], "RPBE": [0.18, 0.91, 5.0, 6.4, 7.4], "bonds_at_the_saddle": "C–H 1.75 Å", "log10_prefactor": 14.4}, {"step": "Sc(CH3NCH2)(N(CH3)2)2* → Sc(N(CH3)2)2* + CH3NCH2*", "rev-vdW-DF2": [-0.26, 0.42, 8.5, 9.3, 9.9], "r²SCAN+rVV10": [-0.31, 0.44, 8.3, 9.1, 9.7], "optB88-vdW": [-0.23, 0.44, 8.4, 9.2, 9.8], "RPBE": [-0.18, 0.24, 10.4, 10.9, 11.2], "bonds_at_the_saddle": "Sc–N 3.30 Å", "log10_prefactor": 13.0}, {"step": "Sc(N(CH3)2)2* → Sc(CH3NCH2)(N(CH3)2)* + H*", "rev-vdW-DF2": [-0.03, 0.82, 5.8, 7.1, 8.0], "r²SCAN+rVV10": [-0.05, 0.89, 5.1, 6.5, 7.5], "optB88-vdW": [-0.02, 0.86, 5.4, 6.7, 7.7], "RPBE": [0.16, 0.94, 4.5, 6.0, 7.1], "bonds_at_the_saddle": "C–H 1.78 Å", "log10_prefactor": 14.3}, {"step": "Sc(CH3NCH2)(N(CH3)2)* → Sc(N(CH3)2)* + CH3NCH2*", "rev-vdW-DF2": [0.2, 1.0, 1.9, 3.8, 5.1], "r²SCAN+rVV10": [0.15, 1.1, 0.8, 2.9, 4.3], "optB88-vdW": [0.24, 1.0, 1.9, 3.8, 5.1], "RPBE": [0.24, 1.03, 1.6, 3.6, 4.9], "bonds_at_the_saddle": "Sc–C 2.81 Å", "log10_prefactor": 12.6}, {"step": "Sc(N(CH3)2)* → Sc(CH3NCH2)* + H*", "rev-vdW-DF2": [0.01, 0.9, 4.7, 6.2, 7.2], "r²SCAN+rVV10": [0.04, 1.02, 3.5, 5.2, 6.4], "optB88-vdW": [0.01, 0.91, 4.6, 6.1, 7.1], "RPBE": [0.17, 0.99, 3.8, 5.4, 6.6], "bonds_at_the_saddle": "C–H 1.86 Å", "log10_prefactor": 14.1}, {"step": "Sc(CH3NCH2)* → Sc* + CH3NCH2*", "rev-vdW-DF2": [0.44, 0.98, 2.2, 4.0, 5.3], "r²SCAN+rVV10": [0.44, 1.04, 1.6, 3.5, 4.8], "optB88-vdW": [0.45, 0.96, 2.4, 4.2, 5.4], "RPBE": [0.53, 1.08, 1.2, 3.1, 4.5], "bonds_at_the_saddle": "Sc–N 2.21 Å", "log10_prefactor": 12.6}, {"step": "CH3NCH2* → CH3NCH2(g)", "times": "3", "rev-vdW-DF2": [2.03, 2.03, -3.4, 0.2, 2.8], "r²SCAN+rVV10": [2.21, 2.21, -5.3, -1.3, 1.4], "optB88-vdW": [2.06, 2.06, -3.7, 0.0, 2.6], "RPBE": [1.06, 1.06, 6.9, 8.8, 10.0], "log10_prefactor": 18.1}, {"step": "Al(CH3)* → Al* + CH3*", "times": "9", "rev-vdW-DF2": [0.27, 1.21, 1.0, 3.1, 4.7], "r²SCAN+rVV10": [0.29, 1.36, -0.7, 1.8, 3.5], "optB88-vdW": [0.29, 1.19, 1.2, 3.3, 4.8], "RPBE": [0.53, 1.39, -0.9, 1.6, 3.3], "bonds_at_the_saddle": "Al–C 3.01 Å", "log10_prefactor": 13.8}, {"step": "CH3* → CH2* + H*", "times": "9", "rev-vdW-DF2": [-0.32, 0.99, 3.8, 5.4, 6.5], "r²SCAN+rVV10": [-0.38, 1.02, 3.5, 5.1, 6.3], "optB88-vdW": [-0.34, 1.04, 3.2, 4.9, 6.1], "RPBE": [-0.17, 1.11, 2.5, 4.3, 5.6], "bonds_at_the_saddle": "C–H 1.59 Å", "log10_prefactor": 14.1}, {"step": "CH2* → CH* + H*", "times": "9", "rev-vdW-DF2": [0.47, 1.29, 1.1, 3.2, 4.7], "r²SCAN+rVV10": [0.41, 1.38, 0.0, 2.3, 4.0], "optB88-vdW": [0.41, 1.29, 1.0, 3.2, 4.7], "RPBE": [0.58, 1.33, 0.6, 2.8, 4.4], "bonds_at_the_saddle": "C–H 1.71 Å", "log10_prefactor": 14.5}, {"step": "2 CH* → C2H2*", "times": "9/2", "rev-vdW-DF2": [-0.45, 0.61, 6.1, 7.3, 8.1], "r²SCAN+rVV10": [-0.24, 0.81, 3.9, 5.5, 6.5], "optB88-vdW": [-0.34, 0.67, 5.4, 6.7, 7.6], "RPBE": [-0.64, 0.54, 6.8, 7.9, 8.6], "bonds_at_the_saddle": "C–C 2.39 Å", "log10_prefactor": 12.6}, {"step": "C2H2* + H* → CH2CH*", "times": "9/2", "rev-vdW-DF2": [0.28, 0.72, 5.4, 6.8, 7.7], "r²SCAN+rVV10": [0.3, 0.78, 4.7, 6.2, 7.2], "optB88-vdW": [0.32, 0.78, 4.8, 6.2, 7.3], "RPBE": [0.27, 0.73, 5.3, 6.6, 7.6], "bonds_at_the_saddle": "C–H 1.44 Å", "log10_prefactor": 13.1}, {"step": "CH2CH* + H* → C2H4*", "times": "9/2", "rev-vdW-DF2": [-0.2, 0.81, 4.3, 5.8, 6.9], "r²SCAN+rVV10": [-0.21, 0.88, 3.6, 5.2, 6.4], "optB88-vdW": [-0.18, 0.85, 3.9, 5.5, 6.6], "RPBE": [-0.33, 0.76, 4.8, 6.3, 7.3], "bonds_at_the_saddle": "C–H 1.74 Å", "log10_prefactor": 13.0}, {"step": "C2H4* → C2H4(g)", "times": "9/2", "rev-vdW-DF2": [0.99, 0.99, 6.5, 8.3, 9.5], "r²SCAN+rVV10": [1.14, 1.14, 4.9, 6.9, 8.3], "optB88-vdW": [0.96, 0.96, 6.8, 8.5, 9.7], "RPBE": [0.26, 0.26, 13.0, 13.1, 13.1], "log10_prefactor": 17.0}, {"step": "2 H* → H2*", "times": "6", "note": "Its top is the highest of several saddles.", "rev-vdW-DF2": [0.59, 1.05, 2.3, 4.3, 5.6], "r²SCAN+rVV10": [0.71, 1.14, 1.3, 3.5, 4.9], "optB88-vdW": [0.6, 1.1, 1.8, 3.8, 5.2], "RPBE": [0.52, 1.03, 2.5, 4.4, 5.8], "bonds_at_the_saddle": "H–H 1.01 Å", "log10_prefactor": 13.5}, {"step": "H2* → H2(g)", "times": "6", "rev-vdW-DF2": [0.28, 0.28, 11.8, 12.1, 12.3], "r²SCAN+rVV10": [0.3, 0.3, 11.5, 11.9, 12.2], "optB88-vdW": [0.27, 0.27, 11.9, 12.2, 12.4], "RPBE": [0.09, 0.09, 13.0, 13.1, 13.1], "log10_prefactor": 14.6}, {"step": "Sc* → Sc(s)", "reaction_energy_eV": {"rev-vdW-DF2": -0.43, "r²SCAN+rVV10": -0.4, "optB88-vdW": -0.45, "RPBE": -0.41}}, {"step": "1/3 Sc(s) + Al* → 1/3 Al3Sc(s)", "times": "3", "reaction_energy_eV": {"rev-vdW-DF2": -0.69, "r²SCAN+rVV10": -0.7, "optB88-vdW": -0.63, "RPBE": -0.69}}, {"step": "Al* → Al(s)", "times": "6", "reaction_energy_eV": {"rev-vdW-DF2": -0.05, "r²SCAN+rVV10": -0.04, "optB88-vdW": 0.02, "RPBE": -0.1}}]}, {"dose": "Al(CH3)3", "sum": "6 Al(s) + 3 Al(CH3)3(g) → 9 Al(CH3)*", "steps": [{"step": "Al(CH3)3(g) → Al(CH3)3*", "times": "3", "rev-vdW-DF2": [-1.07, 0.0, 5.0, 4.9, 4.9], "r²SCAN+rVV10": [-1.15, 0.0, 5.0, 4.9, 4.9], "optB88-vdW": [-1.11, 0.0, 5.0, 4.9, 4.9], "RPBE": [-0.2, 0.0, 1.9, 1.7, 1.6]}, {"step": "Al(CH3)3* → Al(CH3)2* + CH3*", "times": "3", "rev-vdW-DF2": [-0.35, 0.21, 9.8, 10.2, 10.4], "r²SCAN+rVV10": [-0.42, 0.16, 10.3, 10.6, 10.8], "optB88-vdW": [-0.3, 0.25, 9.4, 9.8, 10.1], "RPBE": [-0.28, 0.3, 8.8, 9.4, 9.8], "bonds_at_the_saddle": "Al–C 2.40 Å", "log10_prefactor": 12.0}, {"step": "Al(CH3)2* → Al(CH3)* + CH3*", "times": "3", "rev-vdW-DF2": [0.06, 0.84, 3.7, 5.2, 6.3], "r²SCAN+rVV10": [-0.02, 0.79, 4.1, 5.6, 6.6], "optB88-vdW": [0.08, 0.87, 3.3, 4.9, 6.0], "RPBE": [0.09, 0.89, 3.2, 4.8, 5.9], "bonds_at_the_saddle": "Al–C 2.23 Å", "log10_prefactor": 12.6}, {"step": "Al(s) → Al*", "times": "6", "reaction_energy_eV": {"rev-vdW-DF2": 0.05, "r²SCAN+rVV10": 0.04, "optB88-vdW": -0.02, "RPBE": 0.1}}, {"step": "Al* + CH3* → Al(CH3)*", "times": "6", "rev-vdW-DF2": [-0.27, 0.94, 4.8, 6.4, 7.6], "r²SCAN+rVV10": [-0.29, 1.08, 3.3, 5.3, 6.6], "optB88-vdW": [-0.29, 0.91, 5.1, 6.7, 7.9], "RPBE": [-0.53, 0.86, 5.6, 7.2, 8.3], "bonds_at_the_saddle": "Al–C 3.01 Å", "log10_prefactor": 14.7}]}]}, "competing_reactions": {"fastest_steps_of_each_reactant_and_ligand": {"Sc(N(CH3)2)3*": [{"step": "Sc(N(CH3)2)3* → Sc(CH3NCH2)(N(CH3)2)2* + H*", "values": "as above"}, {"step": "Sc(N(CH3)2)3* → Sc(N(CH3)2)2* + N(CH3)2*", "rev-vdW-DF2": [0.18, 0.74, 6.0, 7.3, 8.3], "r²SCAN+rVV10": [0.12, 0.74, 6.0, 7.3, 8.3], "optB88-vdW": [0.27, 0.82, 5.2, 6.6, 7.7], "RPBE": [0.24, 0.48, 8.8, 9.6, 10.2], "bonds_at_the_saddle": "Sc–N 3.93 Å", "log10_prefactor": 13.8}, {"step": "Sc(N(CH3)2)3* + H* → Sc(N(CH3)2)2* + HN(CH3)2*", "note": "Its top is the highest of several saddles.", "rev-vdW-DF2": [0.24, 1.01, 3.2, 5.1, 6.4], "r²SCAN+rVV10": [0.19, 1.06, 2.7, 4.6, 6.0], "optB88-vdW": [0.39, 1.1, 2.2, 4.3, 5.7], "RPBE": [0.05, 0.94, 4.0, 5.7, 7.0], "bonds_at_the_saddle": "Sc–N 2.13 Å, N–H 1.54 Å", "log10_prefactor": 14.0}, {"step": "Sc(N(CH3)2)3* → Sc(N(CH3)2)3(g)", "rev-vdW-DF2": [2.76, 2.76, -8.5, -3.6, -0.1], "r²SCAN+rVV10": [2.94, 2.94, -10.4, -5.2, -1.5], "optB88-vdW": [2.93, 2.93, -10.4, -5.1, -1.4], "RPBE": [0.75, 0.75, 12.9, 13.1, 13.1], "log10_prefactor": 20.7}], "Al(CH3)3*": [{"step": "Al(CH3)3* → Al(CH3)2* + CH3*", "values": "as above"}, {"step": "Al(CH3)3* → Al(CH3)3(g)", "rev-vdW-DF2": [1.07, 1.07, 6.8, 8.6, 9.9], "r²SCAN+rVV10": [1.15, 1.15, 5.9, 7.9, 9.3], "optB88-vdW": [1.11, 1.11, 6.4, 8.3, 9.6], "RPBE": [0.2, 0.2, 13.0, 13.1, 13.1], "log10_prefactor": 18.1}], "N(CH3)2*": [{"step": "N(CH3)2* → CH3NCH2* + H*", "rev-vdW-DF2": [-0.46, 0.77, 6.2, 7.4, 8.2], "r²SCAN+rVV10": [-0.55, 0.83, 5.5, 6.8, 7.7], "optB88-vdW": [-0.45, 0.81, 5.7, 7.0, 7.8], "RPBE": [-0.24, 0.92, 4.6, 6.0, 7.0], "bonds_at_the_saddle": "C–H 1.75 Å", "log10_prefactor": 14.1}], "CH3*": [{"step": "CH3* → CH2* + H*", "values": "as above"}, {"step": "CH3* → CH3(g)", "rev-vdW-DF2": [2.17, 2.17, -5.7, -1.9, 0.8], "r²SCAN+rVV10": [2.07, 2.07, -4.6, -1.0, 1.6], "optB88-vdW": [2.15, 2.15, -5.4, -1.6, 1.0], "RPBE": [1.66, 1.66, -0.2, 2.7, 4.6], "log10_prefactor": 17.2}]}, "the_precursor_alone": {"about": "One dose and purge of the precursor on the clean face at 400 °C, in rev-vdW-DF2's simulation.", "gases_given_off_less_taken_up_per_nm2": {"H2(g)": 14, "[Sc(N(CH3)2)3]2(g)": -0.7, "Sc(N(CH3)2)3(g)": -0.15, "C2H4(g)": 0.054, "C2H2(g)": 0.029, "HCN(g)": 0.025, "CH3NCH2(g)": 0.014}, "left_on_each_nm2": {"N*": 4.6, "C2*": 4.2, "C*": 0.7, "Al*": 0.072}, "one_of_its_routes": "4 Al3Sc(s) + [Sc(N(CH3)2)3]2(g) → 6 ScAl2(s) + 18 H2(g) + 6 C2* + 6 N*", "steps": [{"step": "[Sc(N(CH3)2)3]2(g) → 2 Sc(N(CH3)2)3*", "rev-vdW-DF2": [-3.09, 0.0, 3.6, 3.6, 3.6], "r²SCAN+rVV10": [-3.24, 0.0, 3.6, 3.6, 3.6], "optB88-vdW": [-3.27, 0.0, 3.6, 3.6, 3.6], "RPBE": [-0.07, 0.0, -6.4, -7.7, -9.3]}, {"step": "Sc(N(CH3)2)3* → Sc(CH3NCH2)(N(CH3)2)2* + H*", "times": "2", "values": "as above"}, {"step": "Sc(CH3NCH2)(N(CH3)2)2* → Sc(N(CH3)2)2* + CH3NCH2*", "times": "2", "values": "as above"}, {"step": "Sc(N(CH3)2)2* → Sc(CH3NCH2)(N(CH3)2)* + H*", "times": "2", "values": "as above"}, {"step": "Sc(CH3NCH2)(N(CH3)2)* → Sc(N(CH3)2)* + CH3NCH2*", "times": "2", "values": "as above"}, {"step": "Sc(N(CH3)2)* → Sc(CH3NCH2)* + H*", "times": "2", "values": "as above"}, {"step": "Sc(CH3NCH2)* → Sc* + CH3NCH2*", "times": "2", "values": "as above"}, {"step": "CH3NCH2* → CH3NCH* + H*", "times": "6", "rev-vdW-DF2": [0.09, 0.61, 7.7, 8.7, 9.3], "r²SCAN+rVV10": [0.1, 0.67, 7.1, 8.2, 8.9], "optB88-vdW": [0.07, 0.63, 7.5, 8.5, 9.2], "RPBE": [0.13, 0.65, 7.3, 8.3, 9.0], "bonds_at_the_saddle": "C–H 1.62 Å", "log10_prefactor": 14.1}, {"step": "CH3NCH* → CH3N* + CH*", "times": "6", "rev-vdW-DF2": [-0.6, 0.8, 5.4, 6.7, 7.7], "r²SCAN+rVV10": [-0.79, 0.77, 5.6, 6.9, 7.9], "optB88-vdW": [-0.72, 0.73, 6.0, 7.3, 8.2], "RPBE": [-0.42, 0.94, 3.8, 5.5, 6.6], "bonds_at_the_saddle": "C–N 2.02 Å", "log10_prefactor": 13.7}, {"step": "CH3N* → CH2N* + H*", "times": "6", "rev-vdW-DF2": [0.66, 0.95, 4.4, 5.9, 7.0], "r²SCAN+rVV10": [0.74, 1.02, 3.7, 5.3, 6.4], "optB88-vdW": [0.65, 0.98, 4.1, 5.6, 6.7], "RPBE": [0.72, 1.02, 3.6, 5.3, 6.4], "bonds_at_the_saddle": "C–H 1.79 Å", "log10_prefactor": 14.2}, {"step": "CH2N* → HCN* + H*", "times": "6", "rev-vdW-DF2": [0.25, 1.0, 3.6, 5.1, 6.3], "r²SCAN+rVV10": [0.11, 1.0, 3.5, 5.1, 6.2], "optB88-vdW": [0.2, 1.02, 3.3, 4.9, 6.1], "RPBE": [0.44, 1.08, 2.7, 4.5, 5.7], "bonds_at_the_saddle": "C–H 1.59 Å", "log10_prefactor": 13.9}, {"step": "HCN* → CH* + N*", "times": "6", "rev-vdW-DF2": [-0.53, 0.59, 7.3, 8.4, 9.1], "r²SCAN+rVV10": [-0.58, 0.62, 7.1, 8.2, 9.0], "optB88-vdW": [-0.65, 0.53, 8.0, 9.0, 9.6], "RPBE": [-0.47, 0.72, 6.0, 7.3, 8.2], "bonds_at_the_saddle": "C–N 2.14 Å", "log10_prefactor": 13.6}, {"step": "2 CH* → C2H2*", "times": "6", "values": "as above"}, {"step": "C2H2* → CHC* + H*", "times": "6", "rev-vdW-DF2": [0.38, 1.45, -0.4, 2.0, 3.7], "r²SCAN+rVV10": [0.25, 1.52, -1.2, 1.4, 3.2], "optB88-vdW": [0.35, 1.47, -0.7, 1.8, 3.5], "RPBE": [0.59, 1.52, -1.3, 1.3, 3.1], "bonds_at_the_saddle": "C–H 1.57 Å", "log10_prefactor": 14.7}, {"step": "CHC* → C2* + H*", "times": "6", "rev-vdW-DF2": [-0.21, 0.88, 5.0, 6.4, 7.5], "r²SCAN+rVV10": [-0.19, 1.01, 3.7, 5.4, 6.5], "optB88-vdW": [-0.26, 0.89, 4.9, 6.4, 7.4], "RPBE": [-0.07, 0.99, 3.9, 5.5, 6.7], "bonds_at_the_saddle": "C–H 1.58 Å", "log10_prefactor": 14.2}, {"step": "2 H* → H2*", "times": "18", "values": "as above"}, {"step": "H2* → H2(g)", "times": "18", "values": "as above"}, {"step": "Sc* → Sc(s)", "times": "2", "values": "as above"}, {"step": "Al3Sc(s) → ScAl2(s) + Al*", "times": "4", "reaction_energy_eV": {"rev-vdW-DF2": 0.48, "r²SCAN+rVV10": 0.39, "optB88-vdW": 0.41, "RPBE": 0.42}}, {"step": "1/2 Sc(s) + Al* → 1/2 ScAl2(s)", "times": "4", "reaction_energy_eV": {"rev-vdW-DF2": -0.8, "r²SCAN+rVV10": -0.86, "optB88-vdW": -0.74, "RPBE": -0.82}}]}, "by_thermodynamics": {"about": "Each reactant's most favourable overall reaction by itself or with the film, whatever its rate, among the calculated solids and this network's gases, by rev-vdW-DF2's free energy at 300 °C.", "Sc(N(CH3)2)3": {"reaction": "16/3 Al3Sc(s) + [Sc(N(CH3)2)3]2(g) → 4 Al4C3(s) + 4/3 ScH2(s) + 6 ScN(s) + 50/3 H2(g)", "electronic energy, and free energy at 200, 300 and 400 °C with each gas at 1 bar, in eV": {"rev-vdW-DF2": [-13.16, -24.7, -26.25, -27.86], "r²SCAN+rVV10": [-14.55, -26.09, -27.64, -29.25], "optB88-vdW": [-15.9, -27.44, -28.99, -30.6], "RPBE": [-5.97, -17.51, -19.07, -20.67]}, "agreement": "The functionals agree on the sign at 300 °C, where they differ by up to 9.92 eV, or 39% of its mean size."}, "Al(CH3)3": {"reaction": "Al3Sc(s) + Al(CH3)3(g) → Al4C3(s) + ScH2(s) + 7/2 H2(g)", "electronic energy, and free energy at 200, 300 and 400 °C with each gas at 1 bar, in eV": {"rev-vdW-DF2": [-0.55, -2.01, -2.15, -2.3], "r²SCAN+rVV10": [-0.65, -2.11, -2.25, -2.4], "optB88-vdW": [-0.97, -2.43, -2.57, -2.72], "RPBE": [1.2, -0.26, -0.4, -0.55]}, "agreement": "The functionals agree on the sign at 300 °C, where they differ by up to 2.17 eV, or 118% of its mean size."}}, "decomposition_in_the_gas": {"method": "Single points in Gaussian bases in our DFT code, on PBE0-D3(BJ) structures, for the single steps that a search with the learned potential OrbMol-v2 found likeliest. Saddles have transition-state theory's rates, and bonds that break without one a ceiling, from rejoining at every collision. The rates are for 10 Pa of the vapour in 100 Pa of N2, and are forward ones alone, so less is lost where the products rejoin. Surfaces, chains and routes of several steps aren't counted, and can be far faster. Against 5 measured rates of silanes' and aluminium alkyls' eliminations at high pressure, the rates were off by a mean factor of 18.1 in ωB97M-V, 19.8 in PBE0-D3(BJ) and 86.0 in r²SCAN-D4. As free-energy barriers, in ωB97M-V, 8 differences between them of over 0.2 eV (0.68 on average) were 29% off, and 100% had the right sign. So ωB97M-V missed our pass mark (tenfold, with differences under 50% off and 85% right in sign). No transition metal's rate was checked, nor the slowing at low pressure. These rates aren't in the simulation.", "Sc(N(CH3)2)3": {"fastest_at_400_°C": "Sc(N(CH3)2)3 → ScH(N(CH3)2)2 + CH3NCH2", "doubts": ["These are the rates of the route through single Sc(N(CH3)2)3 alone, and neither the vapour's rate nor a ceiling on it: at 300 °C it's mostly oligomers, which may decompose far faster by themselves."], "log10 of the calculated channels' forward rate per second at 200, 300 and 400 °C": {"ωB97M-V": [-8.9, -2.8, 1.4], "PBE0-D3(BJ)": [-10.2, -3.9, 0.6], "r²SCAN-D4": [-9.3, -3.1, 1.2], "ωB97M(2)": [-10.0, -3.7, 0.7], "CCSD(T)": [-9.9, -3.6, 0.8]}, "notes_on_the_results": {"doubts": ["The splitting of Sc2(N(CH3)2)6 isn't counted as decomposition. In ωB97M-V, under 0.1% of the formula units in 10 Pa are single Sc(N(CH3)2)3 at 100 °C, and under 0.1% at 400 °C. The total lacks their reactions with each other, and the oligomers' own channels."]}}, "Al(CH3)3": {"fastest_at_400_°C": "Al(CH3)3 → Al(CH3)2 + CH3", "log10 of a ceiling on the calculated channels' forward rate per second at 200, 300 and 400 °C": {"ωB97M-V": [-21.6, -14.8, -9.9], "PBE0-D3(BJ)": [-18.9, -12.6, -8.1], "r²SCAN-D4": [-17.6, -11.4, -7.1], "ωB97M(2)": [-21.1, -14.3, -9.6], "CCSD(T)": [-20.3, -13.7, -9.0]}}}}, "simulated_growth": {"about": "Simulated every 25 °C. Growth is the metal's atoms a nm² in the last cycle, and counts from 0.15. It's unlimited, as in chemical vapour deposition, if it's over 30 or if a dose of the precursor by itself still deposits over a quarter as much after 200 to 1,900 s of it, on the shared steps, which lack any traps or routes that this cycle's add. That deposit may then still be changing, by tenfold or more. What one reactant deposits otherwise is named at about that share, and etching is a net loss of the metal. Such rates assume an endless supply of gas. Self-limited growth needn't be saturated, since the cycle may clear the residues that stop a reactant by itself. A window is where growth is self-limited, the metal's share of the deposit is within 9 at.% of the film's, the precursor doesn't go on depositing with its residues, and no foreign solid is named. One is named only if it's favoured at the end of every dose (in unlimited growth, of the precursor's), among the elements and the incomplete set of compounds, nearly all binary, that were calculated. The face also has to hold over one atom a nm² of each of its foreign elements, even if only in whole ligands, so a solid may be favoured within a window too. Of several, the one that gains most for each of its atoms is named, though another may be more stable. All four functionals put every checked deposition from a halide, a carbonyl or RuO4 too far uphill, by about half of its enthalpy's mean size, so a lack of growth, or etching, may be false even where they agree.", "doubt": "Any metal from the precursor by itself grows at this compound face's rates, though it would soon cover the face, so such growth may be false. The precursor's carbon has no sink in the model's main runs, so any that stays shuts the face, and limits the growth by assumption. A lack of deposition by the precursor alone, or a window's upper end, is therefore no sign that it's stable. In the other limit, if its carbon can also become graphite with no barrier, which may be too easy, the precursor alone first goes on depositing at 550 °C in rev-vdW-DF2. Only bare C atoms and chains become graphite, so any other fragments can jam the face, and delay that by over 100 K.", "rev-vdW-DF2": {"outcomes": {"50 to 250 °C": "no growth of Al3Sc, with solid ScN favoured", "275 to 325 °C": "no growth of Al3Sc, with solid C favoured", "350 °C": "no growth of Al3Sc, with solid C favoured; the co-reactant by itself, from the clean face, goes on depositing its own metal", "375 to 650 °C": "the cycles deposit an excess of the co-reactant's metal, with solid C favoured; the co-reactant by itself, from the clean face, goes on depositing its own metal"}, "°C": [100, 150, 200, 250, 300, 350, 400], "Sc in a cycle": [0, 0, 0, 0, 0, 0, 0], "Al in a cycle": [0, -0.013, 0, 0.02, 0, 0.4, 3.2], "Sc from the precursor alone, with no sink for its carbon": [0, 0, 0, 0, 0, 0, 0], "Sc from the precursor alone, if its residues can form solids, and its carbon graphite, with no barrier": [0, 0.019, 0, 0.0078, 0, 0, 0], "atoms from Al(CH3)3 alone, in one dose after a long exposure of the clean face": [0, 0, 0, 0, 0, 0.25, 0.64], "still_changing_in_the_last_cycle": "75, 150, 325 and 475 to 600 °C", "C left in broken ligands by its first dose": [6.0, 8.7, 9.0, 9.2, 9.2, 9.1, 9.1], "at_350_°C_where_the_cycles_give_no_growth": {"left_on_each_nm2": {"Al*": 14, "Al(CH3)*": 6.6, "C2*": 4.8, "N*": 4.6}}}, "r²SCAN+rVV10": {"outcomes": {"50 to 175 °C": "no growth of Al3Sc, with solid ScN favoured", "200 to 250 °C": "no growth of Al3Sc, with solid C favoured", "275 to 300 °C": "no growth of Al3Sc, with solid C favoured; the co-reactant by itself, from the clean face, goes on depositing its own metal", "325 to 650 °C": "the cycles deposit an excess of the co-reactant's metal, with solid C favoured; the co-reactant by itself, from the clean face, goes on depositing its own metal"}, "°C": [100, 150, 200, 250, 300, 350, 400], "Sc in a cycle": [0, 0, 0, 0, 0, 0, 0], "Al in a cycle": [0, 0.012, 0, 0, 0.79, 8.8, 26], "Sc from the precursor alone, with no sink for its carbon": [0.011, 0, 0, 0, 0, 0, 0], "Sc from the precursor alone, if its residues can form solids, and its carbon graphite, with no barrier": [0.011, 0, 0.022, 0, 0.022, 0, 0], "atoms from Al(CH3)3 alone, in one dose after a long exposure of the clean face": [0, 0, 0, 0, 0.8, 8.3, 7.9], "still_changing_in_the_last_cycle": "175, 375 to 425 and 550 to 650 °C", "C left in broken ligands by its first dose": [5.8, 7.6, 8.5, 8.8, 9.0, 8.9, 8.8], "at_300_°C_where_the_cycles_give_no_growth": {"left_on_each_nm2": {"Al*": 14, "N*": 4.6, "C2*": 4.2, "Al(CH3)*": 2.9}}}, "optB88-vdW": {"outcomes": {"50 to 250 °C": "no growth of Al3Sc, with solid ScN favoured", "275 to 325 °C": "no growth of Al3Sc, with solid C favoured", "350 to 375 °C": "no growth of Al3Sc, with solid C favoured; the co-reactant by itself, from the clean face, goes on depositing its own metal", "400 to 650 °C": "the cycles deposit an excess of the co-reactant's metal, with solid C favoured; the co-reactant by itself, from the clean face, goes on depositing its own metal"}, "°C": [100, 150, 200, 250, 300, 350, 400], "Sc in a cycle": [0, 0, 0, 0, 0, 0, 0], "Al in a cycle": [0, -0.01, 0, 0.012, 0, 0.26, 1.7], "Sc from the precursor alone, with no sink for its carbon": [0, 0, 0, 0, 0, 0, 0], "Sc from the precursor alone, if its residues can form solids, and its carbon graphite, with no barrier": [0, 0.017, 0, 0.014, 0, 0, 0], "atoms from Al(CH3)3 alone, in one dose after a long exposure of the clean face": [0, 0, 0, 0, 0, 0.18, 0.99], "still_changing_in_the_last_cycle": "325, 400 and 525 to 650 °C", "where_the_film_loses_almost_only_Al,_which_can't_last": "150 to 175 °C", "C left in broken ligands by its first dose": [5.9, 8.6, 8.9, 9.2, 9.2, 9.1, 9.1], "at_375_°C_where_the_cycles_give_no_growth": {"left_on_each_nm2": {"Al*": 14, "Al(CH3)*": 6.6, "C2*": 4.8, "N*": 4.6}}}, "RPBE": {"outcomes": {"50 to 75 °C": "no growth of Al3Sc", "100 to 175 °C": "no growth of Al3Sc, with solid C favoured", "200 to 250 °C": "no growth of Al3Sc, with solid C favoured; the precursor by itself deposits more if its residues can form Sc2C", "275 to 300 °C": "no growth of Al3Sc, with solid C favoured; the co-reactant by itself, from the clean face, goes on depositing its own metal; the precursor by itself deposits more if its residues can form Sc2C", "325 to 650 °C": "the cycles deposit an excess of the co-reactant's metal, with solid C favoured; the co-reactant by itself, from the clean face, goes on depositing its own metal; the precursor by itself deposits more if its residues can form Sc2C"}, "°C": [100, 150, 200, 250, 300, 350, 400], "Sc in a cycle": [0, 0, 0, 0, 0, 0, 0], "Al in a cycle": [0, 0, 0, 0.18, 0.69, 1.7, 2.5], "Sc from the precursor alone, with no sink for its carbon": [0.013, 0.019, 0.015, 0, 0.02, 0.015, 0.015], "the same if its residues can form solids": [0.013, 0.019, 0.64, 3.5, 5.1, 4.1, 3.2], "Sc from the precursor alone, if its residues can form solids, and its carbon graphite, with no barrier": [0.013, 0.019, 0.68, 3.5, 5.2, 4.1, 3.2], "atoms from Al(CH3)3 alone, in one dose after a long exposure of the clean face": [0, 0, 0, 0.15, 0.63, 1.7, 2.5], "still_changing_in_the_last_cycle": "225 °C", "C left in broken ligands by its first dose": [0.011, 0.042, 0.079, 0.098, 0.15, 0.13, 0.15], "at_300_°C_where_the_cycles_give_no_growth": {"left_on_each_nm2": {"Al*": 14, "C*": 0.87, "C2*": 0.66, "Al(CH3)*": 0.51}, "most_limiting_step": "Sc(N(CH3)2)3* → Sc(N(CH3)2)2* + N(CH3)2*, in the dose and purge of Sc(N(CH3)2)3. Its barrier on the bare face is 0.48 eV. Made ten times faster both ways, it raises the growth a few cycles later from 0.0032 to 0.032, the most of 25 tried that pile up no residue. Over the last 20 of 200 more cycles the mean growth is 0.032 with that haste, and 0.0032 without."}}, "rev-vdW-DF2, if every adsorbate crowds every other": {"50 to 175 °C": "no growth of Al3Sc, with solid ScN favoured", "200 to 250 °C": "no growth of Al3Sc, with solid AlN favoured", "275 to 300 °C": "no growth of Al3Sc, with solid AlN favoured; the co-reactant by itself, from the clean face, goes on depositing its own metal", "325 to 450 °C": "the cycles deposit an excess of the co-reactant's metal, with solid AlN favoured; the co-reactant by itself, from the clean face, goes on depositing its own metal", "475 to 525 °C": "growth, off the film's composition, with solid AlN favoured; the co-reactant by itself, from the clean face, goes on depositing its own metal", "550 °C": "unlimited growth, off the film's composition, with solid AlN favoured; the co-reactant by itself, from the clean face, goes on depositing its own metal", "575 °C": "unlimited growth, off the film's composition, with solid AlN favoured; the co-reactant by itself, from the clean face, goes on depositing its own metal; the precursor by itself deposits more if its residues can form Sc2C3", "600 to 650 °C": "unlimited growth, with solid ScN favoured; a dose converts or removes nearly all of the main solid within reach, so the amounts may depend on that assumed depth; the co-reactant by itself, from the clean face, goes on depositing its own metal; the precursor by itself deposits more if its residues can form Sc2C3"}}, "one_simulated_cycle": {"about": "Cycle 100 of rev-vdW-DF2's simulation at 400 °C, on each nm². Only the largest amounts are given.", "doses": [{"dose": "Sc(N(CH3)2)3", "gases_given_off_less_taken_up": {"CH3(g)": 1.2, "Al(CH3)3(g)": 0.051}, "left_after_its_purge": {"Al*": 14, "C2*": 4.8, "N*": 4.6, "Al(CH3)*": 3.4, "C*": 0.18}, "change_in_solids": {"Al(s)": 1.3}}, {"dose": "Al(CH3)3", "gases_given_off_less_taken_up": {"CH3(g)": 8.5, "Al(CH3)3(g)": -3.3}, "left_after_its_purge": {"Al*": 14, "C2*": 4.8, "Al(CH3)*": 4.7, "N*": 4.5, "C*": 0.18}, "change_in_solids": {"Al(s)": 1.9}}]}, "simulated_window_up_to_400_°C": {"rev-vdW-DF2": "none", "r²SCAN+rVV10": "none", "optB88-vdW": "none", "RPBE": "none", "agreement": "No functional has one.", "rev-vdW-DF2, if every adsorbate crowds every other": "none"}}